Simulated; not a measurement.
{"formula": "TiVIr2", "space_group": "P4/mmm", "property": "relaxed structure and formation energy", "method": {"name": "r²SCAN", "program": "dft", "known_error": "On magnetic metals in our tests, it missed measured formation enthalpies by 0.08 eV per atom and volumes by 2% on average. Its competing phases and elements may have used any of our builds. Put on one zero, their energies agreed within 0.13 meV per atom in nine of ten, but about one magnetic run in fifty ended in another state."}, "notes": ["A learned potential took the relaxation's first steps, and DFT finished it. No distortion of lower symmetry was looked for, except any that an order of spins or orbitals brings, so the crystal may be unstable against one.", "The values with spin–orbit coupling rest on a further run, with no atom moved and the spins started along c. All the others leave it out.", "The hull is built from a list of measured and predicted phases of these elements, in the same method. Most of those were relaxed by a learned potential and then loosely by DFT, which in a few left the potential's cell as it was.", "In our tests the cohesive energies of 22 transition metals missed by 0.4 eV per atom on average, and a compound carries its elements' errors in proportion.", "The states at the Fermi level are averaged over about 0.1 eV.", "The formation energy is relative to ω-Ti (lower in r²SCAN than its usual form), bcc V and fcc Ir.", "Our list of phases has no other structure of this formula, so none was compared.", "r²SCAN can give a metal moments that are too large, or that the real one lacks, and can choose the wrong order."], "values": {"formation_energy_eV_per_atom": -0.743, "energy_above_hull_meV_per_atom": 51, "cohesive_energy_eV_per_atom": 6.64, "band_gap_eV": 0.0, "states_at_fermi_level_per_eV_per_atom": 0.7, "unenhanced_sommerfeld_coefficient_mJ_per_K2_per_mol_of_atoms": 1.66, "density_g_per_cm3": 13.95, "volume_Å3_per_atom": 14.38, "magnetic_order": "antiferromagnetic", "kind_of_order_is_decided_in_this_method": true, "net_moment_μB_per_formula_unit": 0.0, "formation_energy_with_spin_orbit_eV_per_atom": -0.739, "band_gap_with_spin_orbit_eV": 0.0, "states_at_fermi_level_with_spin_orbit_per_eV_per_atom": 0.73, "dimensions_of_bonding": 3, "is_polar": false, "nearest_neighbours_Å": {"Ti–Ir": 2.68, "V–Ir": 2.68}, "neighbours": {"Ti": "8 Ir at 2.68 Å and 4 V at 2.84 Å [cuboctahedron]", "V": "8 Ir at 2.68 Å and 4 Ti at 2.84 Å [cuboctahedron]", "Ir": "4 Ti at 2.68 Å, 4 V at 2.68 Å and 4 Ir at 2.84 Å [cuboctahedron]"}, "shortest_distances_of_other_pairs_Å": {"Ti–Ti": 3.56, "V–V": 3.56}, "lowest_mixture_of_other_formulas": [{"formula": "Ti5VIr6", "space_group": "Immm", "share_of_atoms": 0.6, "formation_energy_eV_per_atom": -0.92, "structure_is_from": "Alexandria"}, {"formula": "VIr", "space_group": "Cmmm", "share_of_atoms": 0.4, "formation_energy_eV_per_atom": -0.605, "structure_is_from": "the Materials Project"}], "energy_above_that_mixture_meV_per_atom": 51}, "structure": {"cell": {"a": 4.022, "c": 3.556}, "sites": [["Ti", "1a", 0, 0, 0], ["V", "1c", 0.5, 0.5, 0], ["Ir", "2e", 0, 0.5, 0.5]], "relaxed_in": "r²SCAN", "before_relaxation": {"source": "a calculated one from the Alexandria database", "space_group": "P4/mmm", "cell": {"a": 4.028, "c": 3.586}, "sites": [["Ti", "1a", 0, 0, 0], ["V", "1c", 0.5, 0.5, 0], ["Ir", "2e", 0, 0.5, 0.5]]}}, "run_times": {"relaxation_and_ground_state": ["The learned potential PET-OMat, first guess at the structure, which DFT may not use (4 atoms): 7 s on 4 vCPUs (AMD EPYC).", "r²SCAN single point, 13 runs: from 6 s (4 atoms, 504 k-points, light settings) to 29 s (16 atoms, 144 k-points, spin-polarised, light settings) on 4 vCPUs (Intel Xeon), summing to 3.3 min.", "r²SCAN single point, 2 runs (spin-polarised): 14 s (16 atoms, 144 k-points, light settings) and 25 s (8 atoms, 792 k-points) on 16 vCPUs (Intel Xeon).", "r²SCAN relaxation (4 atoms, 686 k-points, spin-polarised, 5 steps): 25 s on 4 vCPUs (Intel Xeon).", "r²SCAN relaxation, 3 runs (spin-polarised, 4 steps): from 10 s (4 atoms, 3,718 k-points) to 29 s (8 atoms, 792 k-points) on 16 vCPUs (Intel Xeon), summing to 57 s.", "r²SCAN single point with band energies (8 atoms, 792 k-points, bands at 283 k-points, spin-polarised): 27 s on 16 vCPUs (Intel Xeon).", "r²SCAN single point with density of states (8 atoms, 192 k-points, 1,536-point k-mesh for the density of states, spin-polarised): 16 s on 16 vCPUs (Intel Xeon).", "r²SCAN+SOC single point with density of states (8 atoms, 192 k-points, 1,536-point k-mesh for the density of states): 20 s on 16 vCPUs (AMD EPYC).", "Together these used 58 vCPU-minutes."]}}